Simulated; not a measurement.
{"material": "amorphous Ga₀.₉Zr₀.₁O₁.₅₅ on GaN", "family": "amorphous insulators on GaN and silicon carbide", "design": {"channel": "GaN", "host": "Ga", "guest": "Zr", "share": 0.1, "nitrogen": 0}, "what": "one periodic stack of amorphous Ga₀.₉Zr₀.₁O₁.₅₅ and GaN(0001), with two interfaces", "formula": "Ga164Zr5H18N120O85", "method": "Quenched from the melt with the learned potential PET-MAD, and partly relaxed in r²SCAN with the channel's inner planes held. The barriers use this stack's line-up, HSE06 edges for the channel, and dielectric-dependent PBE0 edges for the vibrating glass. The channel is two mirrored halves, whose backs are capped with hydrogen and face each other across a gap.", "check_against_measurements": {"summary": "Barriers for holes were compared with 18 photoemission values from three groups, mostly of simple oxides on GaN. A change of insulator within one group's values was 0.63 eV off, against 1.03 eV for predicting no change, but among the metal oxides alone it was hardly better than predicting no change. Barriers for electrons failed the same check (1.6 eV off, no better than no change), and oxynitrides, the interface's own dipole and the other properties are unchecked.", "properties": {"barrier for holes": {"bar": "missed, with an error in a change of 0.63 eV, where 0.5 was allowed and predicting no change gives 1.03", "least_change_taken_as_resolved": "0.65 eV"}}, "failed": {"barrier for electrons": "an error in a change of 1.63 eV, against a bar of 0.50 and 1.60 for predicting no change"}}, "known_limit": "Against 12 measured cases on GaN and SiC, ten of this method's conduction edges were within about 0.8 eV, as often high as low. MgO's was about 3 eV too low, and that of an oxide of Al and Ti 1.5 eV too high. So a change in the barrier for electrons between insulators was no better than predicting none.", "caveats": ["By our own rule, a cell is partly crystallised if its cations' strongest Bragg peak is over half a perfect crystal's. Glassy ones have 0.15 to 0.4 of it, and some lie between.", "The hybrid's gaps of these glasses can miss those of real films by about 2 eV either way. Silica's is 9.9 eV against a measured 8.9 (Afanas'ev and Stesmans, 2000), and MgO's barriers on GaN are 2.3 eV for holes and 0.1 for electrons, against a measured 1.2 and 2.8 (Supardan and colleagues, 2019)."], "against_photoemission": "This very pair wasn't compared. In the check's Ga₂O₃ on GaN, the insulator's conduction edge over the channel's valence edge is 0.38 eV below one group's measured value, and the barrier for holes is within 0.1 eV of one group's measured value. This design may miss by another amount.", "quench_ps": 13.8, "partly_crystallised": false, "strongest_bragg_peak_of_the_cations": 0.221, "barriers_ev": {"electrons": -0.026, "holes": 1.798}, "r2scan_gap_at_one_k_point_ev": 2.038, "largest_force_left_ev_angstrom": 0.108, "structure_from_learned_potential": {"lattice_angstrom": [[9.567, 5.524, 0.0], [-9.567, 5.524, 0.0], [0.0, 0.0, 47.093]], "sites_fractional": [["Ga", 0.9998, 0.5024, 0.5968], ["Ga", 0.1635, 0.8315, 0.5952], ["Ga", 0.9967, 0.0004, 0.599], ["Ga", 0.1742, 0.3346, 0.5976], ["Ga", 0.3278, 0.6603, 0.595], ["Ga", 0.3314, 0.1646, 0.5954], ["Ga", 0.4987, 0.4985, 0.5969], ["Ga", 0.6636, 0.831, 0.5955], ["Ga", 0.4973, 0.9972, 0.5959], ["Ga", 0.6665, 0.3351, 0.592], ["Ga", 0.8351, 0.6682, 0.5941], ["Ga", 0.8353, 0.169, 0.5986], ["N", 0.1636, 0.6658, 0.5818], ["N", 0.3317, 0.9972, 0.582], ["N", 0.1638, 0.1628, 0.5828], ["N", 0.336, 0.4992, 0.5814], ["N", 0.4977, 0.8316, 0.5821], ["N", 0.496, 0.3323, 0.5815], ["N", 0.6657, 0.6656, 0.5822], ["N", 0.83, 0.001, 0.5836], ["N", 0.6669, 0.1636, 0.5829], ["N", 0.8353, 0.5022, 0.5807], ["N", 0.0005, 0.8378, 0.5821], ["N", 0.0034, 0.3346, 0.5843], ["Ga", 0.1661, 0.6664, 0.5407], ["Ga", 0.3331, 0.9996, 0.5407], ["Ga", 0.1658, 0.1658, 0.5415], ["Ga", 0.3338, 0.4995, 0.5407], ["Ga", 0.4997, 0.833, 0.5409], ["Ga", 0.4985, 0.3335, 0.5405], ["Ga", 0.666, 0.6661, 0.5408], ["Ga", 0.8334, 0.0005, 0.5417], ["Ga", 0.6671, 0.1651, 0.541], ["Ga", 0.8346, 0.5011, 0.54], ["Ga", 0.0005, 0.8351, 0.5409], ["Ga", 0.0009, 0.3335, 0.5419], ["N", 0.0, 0.5, 0.5271], ["N", 0.1667, 0.8333, 0.5271], ["N", 0.0, 0.0, 0.5271], ["N", 0.1667, 0.3333, 0.5271], ["N", 0.3333, 0.6667, 0.5271], ["N", 0.3333, 0.1667, 0.5271], ["N", 0.5, 0.5, 0.5271], ["N", 0.6667, 0.8333, 0.5271], ["N", 0.5, 0.0, 0.5271], ["N", 0.6667, 0.3333, 0.5271], ["N", 0.8333, 0.6667, 0.5271], ["N", 0.8333, 0.1667, 0.5271], ["Ga", 0.0, 0.5, 0.4855], ["Ga", 0.1667, 0.8333, 0.4855], ["Ga", 0.0, 0.0, 0.4855], ["Ga", 0.1667, 0.3333, 0.4855], ["Ga", 0.3333, 0.6667, 0.4855], ["Ga", 0.3333, 0.1667, 0.4855], ["Ga", 0.5, 0.5, 0.4855], ["Ga", 0.6667, 0.8333, 0.4855], ["Ga", 0.5, 0.0, 0.4855], ["Ga", 0.6667, 0.3333, 0.4855], ["Ga", 0.8333, 0.6667, 0.4855], ["Ga", 0.8333, 0.1667, 0.4855], ["N", 0.1667, 0.6667, 0.4719], ["N", 0.3333, 1.0, 0.4719], ["N", 0.1667, 0.1667, 0.4719], ["N", 0.3333, 0.5, 0.4719], ["N", 0.5, 0.8333, 0.4719], ["N", 0.5, 0.3333, 0.4719], ["N", 0.6667, 0.6667, 0.4719], ["N", 0.8333, 1.0, 0.4719], ["N", 0.6667, 0.1667, 0.4719], ["N", 0.8333, 0.5, 0.4719], ["N", 0.0, 0.8333, 0.4719], ["N", 1.0, 0.3333, 0.4719], ["Ga", 0.1667, 0.6667, 0.4303], ["Ga", 0.3333, 1.0, 0.4303], ["Ga", 0.1667, 0.1667, 0.4303], ["Ga", 0.3333, 0.5, 0.4303], ["Ga", 0.5, 0.8333, 0.4303], ["Ga", 0.5, 0.3333, 0.4303], ["Ga", 0.6667, 0.6667, 0.4303], ["Ga", 0.8333, 1.0, 0.4303], ["Ga", 0.6667, 0.1667, 0.4303], ["Ga", 0.8333, 0.5, 0.4303], ["Ga", 0.0, 0.8333, 0.4303], ["Ga", 1.0, 0.3333, 0.4303], ["N", 0.0, 0.5, 0.4168], ["N", 0.1667, 0.8333, 0.4168], ["N", 0.0, 0.0, 0.4168], ["N", 0.1667, 0.3333, 0.4168], ["N", 0.3333, 0.6667, 0.4168], ["N", 0.3333, 0.1667, 0.4168], ["N", 0.5, 0.5, 0.4168], ["N", 0.6667, 0.8333, 0.4168], ["N", 0.5, 0.0, 0.4168], ["N", 0.6667, 0.3333, 0.4168], ["N", 0.8333, 0.6667, 0.4168], ["N", 0.8333, 0.1667, 0.4168], ["Ga", 0.0, 0.5, 0.3752], ["Ga", 0.1667, 0.8333, 0.3752], ["Ga", 0.0, 0.0, 0.3752], ["Ga", 0.1667, 0.3333, 0.3752], ["Ga", 0.3333, 0.6667, 0.3752], ["Ga", 0.3333, 0.1667, 0.3752], ["Ga", 0.5, 0.5, 0.3752], ["Ga", 0.6667, 0.8333, 0.3752], ["Ga", 0.5, 0.0, 0.3752], ["Ga", 0.6667, 0.3333, 0.3752], ["Ga", 0.8333, 0.6667, 0.3752], ["Ga", 0.8333, 0.1667, 0.3752], ["N", 0.1667, 0.6667, 0.3616], ["N", 0.3333, 1.0, 0.3616], ["N", 0.1667, 0.1667, 0.3616], ["N", 0.3333, 0.5, 0.3616], ["N", 0.5, 0.8333, 0.3616], ["N", 0.5, 0.3333, 0.3616], ["N", 0.6667, 0.6667, 0.3616], ["N", 0.8333, 1.0, 0.3616], ["N", 0.6667, 0.1667, 0.3616], ["N", 0.8333, 0.5, 0.3616], ["N", 0.0, 0.8333, 0.3616], ["N", 1.0, 0.3333, 0.3616], ["H", 0.3333, 1.0, 0.3399], ["H", 0.1667, 0.1667, 0.3399], ["H", 0.3333, 0.5, 0.3399], ["H", 0.5, 0.8333, 0.3399], ["H", 0.6667, 0.6667, 0.3399], ["H", 0.6667, 0.1667, 0.3399], ["H", 0.8333, 0.5, 0.3399], ["H", 0.0, 0.8333, 0.3399], ["H", 1.0, 0.3333, 0.3399], ["Ga", 0.9968, 0.4922, 0.0012], ["Ga", 0.1629, 0.8241, 0.0003], ["Ga", 0.9968, 0.9947, 0.9984], ["Ga", 0.166, 0.3292, 0.9991], ["Ga", 0.3372, 0.6677, 0.9996], ["Ga", 0.3283, 0.162, 0.9996], ["Ga", 0.4947, 0.4924, 0.9979], ["Ga", 0.6629, 0.8298, 0.002], ["Ga", 0.4991, 0.0025, 0.0007], ["Ga", 0.6661, 0.3292, 0.9994], ["Ga", 0.8299, 0.6624, 0.0], ["Ga", 0.8311, 0.1624, 0.0022], ["N", 0.1671, 0.6604, 0.0138], ["N", 0.3282, 0.9956, 0.0134], ["N", 0.1623, 0.1603, 0.0133], ["N", 0.3343, 0.4998, 0.0128], ["N", 0.4986, 0.8351, 0.0137], ["N", 0.4972, 0.3278, 0.0128], ["N", 0.6613, 0.6597, 0.0135], ["N", 0.8316, 0.9949, 0.0142], ["N", 0.6638, 0.1659, 0.0149], ["N", 0.831, 0.4968, 0.0134], ["N", 0.9975, 0.8272, 0.0131], ["N", 0.0002, 0.3283, 0.0141], ["Ga", 0.1672, 0.6661, 0.055], ["Ga", 0.3326, 0.9998, 0.0549], ["Ga", 0.1659, 0.1657, 0.0546], ["Ga", 0.3339, 0.5, 0.0544], ["Ga", 0.4996, 0.8337, 0.0553], ["Ga", 0.4997, 0.3327, 0.0545], ["Ga", 0.6656, 0.6648, 0.0549], ["Ga", 0.8339, 0.9994, 0.0553], ["Ga", 0.6661, 0.167, 0.0556], ["Ga", 0.8328, 0.4996, 0.055], ["Ga", 0.9998, 0.8328, 0.0547], ["Ga", 0.0008, 0.3329, 0.0552], ["N", 0.0, 0.5, 0.0687], ["N", 0.1667, 0.8333, 0.0687], ["N", 0.0, 0.0, 0.0687], ["N", 0.1667, 0.3333, 0.0687], ["N", 0.3333, 0.6667, 0.0687], ["N", 0.3333, 0.1667, 0.0687], ["N", 0.5, 0.5, 0.0687], ["N", 0.6667, 0.8333, 0.0687], ["N", 0.5, 0.0, 0.0687], ["N", 0.6667, 0.3333, 0.0687], ["N", 0.8333, 0.6667, 0.0687], ["N", 0.8333, 0.1667, 0.0687], ["Ga", 0.0, 0.5, 0.1103], ["Ga", 0.1667, 0.8333, 0.1103], ["Ga", 0.0, 0.0, 0.1103], ["Ga", 0.1667, 0.3333, 0.1103], ["Ga", 0.3333, 0.6667, 0.1103], ["Ga", 0.3333, 0.1667, 0.1103], ["Ga", 0.5, 0.5, 0.1103], ["Ga", 0.6667, 0.8333, 0.1103], ["Ga", 0.5, 0.0, 0.1103], ["Ga", 0.6667, 0.3333, 0.1103], ["Ga", 0.8333, 0.6667, 0.1103], ["Ga", 0.8333, 0.1667, 0.1103], ["N", 0.1667, 0.6667, 0.1239], ["N", 0.3333, 1.0, 0.1239], ["N", 0.1667, 0.1667, 0.1239], ["N", 0.3333, 0.5, 0.1239], ["N", 0.5, 0.8333, 0.1239], ["N", 0.5, 0.3333, 0.1239], ["N", 0.6667, 0.6667, 0.1239], ["N", 0.8333, 1.0, 0.1239], ["N", 0.6667, 0.1667, 0.1239], ["N", 0.8333, 0.5, 0.1239], ["N", 0.0, 0.8333, 0.1239], ["N", 1.0, 0.3333, 0.1239], ["Ga", 0.1667, 0.6667, 0.1655], ["Ga", 0.3333, 1.0, 0.1655], ["Ga", 0.1667, 0.1667, 0.1655], ["Ga", 0.3333, 0.5, 0.1655], ["Ga", 0.5, 0.8333, 0.1655], ["Ga", 0.5, 0.3333, 0.1655], ["Ga", 0.6667, 0.6667, 0.1655], ["Ga", 0.8333, 1.0, 0.1655], ["Ga", 0.6667, 0.1667, 0.1655], ["Ga", 0.8333, 0.5, 0.1655], ["Ga", 0.0, 0.8333, 0.1655], ["Ga", 1.0, 0.3333, 0.1655], ["N", 0.0, 0.5, 0.179], ["N", 0.1667, 0.8333, 0.179], ["N", 0.0, 0.0, 0.179], ["N", 0.1667, 0.3333, 0.179], ["N", 0.3333, 0.6667, 0.179], ["N", 0.3333, 0.1667, 0.179], ["N", 0.5, 0.5, 0.179], ["N", 0.6667, 0.8333, 0.179], ["N", 0.5, 0.0, 0.179], ["N", 0.6667, 0.3333, 0.179], ["N", 0.8333, 0.6667, 0.179], ["N", 0.8333, 0.1667, 0.179], ["Ga", 0.0, 0.5, 0.2206], ["Ga", 0.1667, 0.8333, 0.2206], ["Ga", 0.0, 0.0, 0.2206], ["Ga", 0.1667, 0.3333, 0.2206], ["Ga", 0.3333, 0.6667, 0.2206], ["Ga", 0.3333, 0.1667, 0.2206], ["Ga", 0.5, 0.5, 0.2206], ["Ga", 0.6667, 0.8333, 0.2206], ["Ga", 0.5, 0.0, 0.2206], ["Ga", 0.6667, 0.3333, 0.2206], ["Ga", 0.8333, 0.6667, 0.2206], ["Ga", 0.8333, 0.1667, 0.2206], ["N", 0.1667, 0.6667, 0.2342], ["N", 0.3333, 1.0, 0.2342], ["N", 0.1667, 0.1667, 0.2342], ["N", 0.3333, 0.5, 0.2342], ["N", 0.5, 0.8333, 0.2342], ["N", 0.5, 0.3333, 0.2342], ["N", 0.6667, 0.6667, 0.2342], ["N", 0.8333, 1.0, 0.2342], ["N", 0.6667, 0.1667, 0.2342], ["N", 0.8333, 0.5, 0.2342], ["N", 0.0, 0.8333, 0.2342], ["N", 1.0, 0.3333, 0.2342], ["H", 0.3333, 1.0, 0.2559], ["H", 0.1667, 0.1667, 0.2559], ["H", 0.3333, 0.5, 0.2559], ["H", 0.5, 0.8333, 0.2559], ["H", 0.6667, 0.6667, 0.2559], ["H", 0.6667, 0.1667, 0.2559], ["H", 0.8333, 0.5, 0.2559], ["H", 0.0, 0.8333, 0.2559], ["H", 1.0, 0.3333, 0.2559], ["O", 0.8474, 0.1131, 0.8161], ["O", 0.7819, 0.2676, 0.7706], ["O", 0.0901, 0.6111, 0.8461], ["O", 0.4888, 0.4554, 0.9585], ["Ga", 0.8145, 0.8259, 0.9468], ["Ga", 0.3455, 0.5144, 0.8947], ["Ga", 0.977, 0.1544, 0.844], ["O", 0.7022, 0.6898, 0.688], ["Ga", 0.7564, 0.9922, 0.8934], ["Ga", 0.3213, 0.9808, 0.6508], ["Ga", 0.5512, 0.6165, 0.8237], ["O", 0.1096, 0.3721, 0.8126], ["Ga", 0.0925, 0.1415, 0.7181], ["Ga", 0.5031, 0.4106, 0.7769], ["Ga", 0.9515, 0.5584, 0.7095], ["O", 0.3567, 0.6923, 0.9589], ["O", 0.5097, 0.2394, 0.8557], ["Ga", 0.6306, 0.779, 0.7627], ["O", 0.3583, 0.8827, 0.8618], ["O", 0.9768, 0.0061, 0.6371], ["Ga", 0.6285, 0.2615, 0.825], ["O", 0.5424, 0.4983, 0.6361], ["O", 0.4691, 0.9589, 0.6358], ["Ga", 0.5423, 0.3549, 0.8879], ["Ga", 0.9887, 0.6803, 0.6538], ["Ga", 0.3171, 0.9847, 0.9464], ["Zr", 0.6794, 0.1647, 0.9364], ["O", 0.1185, 0.1419, 0.8252], ["O", 0.1861, 0.3305, 0.9613], ["O", 0.2328, 0.7549, 0.7931], ["Ga", 0.612, 0.9513, 0.7032], ["O", 0.9217, 0.0209, 0.872], ["O", 0.6559, 0.6264, 0.8554], ["Ga", 0.773, 0.6991, 0.8854], ["O", 0.8004, 0.6562, 0.9598], ["O", 0.3177, 0.004, 0.6893], ["Ga", 0.2941, 0.2861, 0.9398], ["O", 0.8942, 0.6579, 0.7925], ["O", 0.8558, 0.5708, 0.741], ["O", 0.8483, 0.1815, 0.9083], ["Ga", 0.6864, 0.6704, 0.6506], ["Ga", 0.269, 0.3602, 0.6696], ["O", 0.0667, 0.2594, 0.7402], ["O", 0.0838, 0.6393, 0.9039], ["Ga", 0.1586, 0.0036, 0.8315], ["Ga", 0.1847, 0.6138, 0.7649], ["O", 0.6348, 0.941, 0.7778], ["Ga", 0.4086, 0.0601, 0.8807], ["O", 0.8488, 0.6968, 0.6331], ["O", 0.4929, 0.0263, 0.9612], ["O", 0.3082, 0.265, 0.776], ["O", 0.6322, 0.7984, 0.6352], ["O", 0.6782, 0.3396, 0.9591], ["Ga", 0.5186, 0.7974, 0.9369], ["O", 0.6076, 0.0933, 0.7211], ["O", 0.5887, 0.6187, 0.7832], ["O", 0.2513, 0.1242, 0.7269], ["O", 0.8154, 0.3388, 0.8297], ["O", 0.3549, 0.6436, 0.7531], ["Ga", 0.0887, 0.3922, 0.7141], ["Ga", 0.1415, 0.479, 0.8465], ["Ga", 0.062, 0.0091, 0.8923], ["O", 0.787, 0.9951, 0.6893], ["Ga", 0.6603, 0.487, 0.9447], ["O", 0.105, 0.5609, 0.7296], ["O", 0.372, 0.1533, 0.6336], ["O", 0.3184, 0.6437, 0.6332], ["O", 0.3123, 0.1436, 0.9591], ["O", 0.6908, 0.5161, 0.9051], ["O", 0.0611, 0.8157, 0.8363], ["O", 0.8406, 0.5334, 0.6771], ["O", 0.5326, 0.3455, 0.7417], ["Ga", 0.8052, 0.8461, 0.7074], ["O", 0.1806, 0.4592, 0.9149], ["O", 0.1847, 0.812, 0.9613], ["Ga", 0.8128, 0.4642, 0.775], ["O", 0.4186, 0.4315, 0.8181], ["O", 0.6074, 0.9682, 0.9188], ["O", 0.3936, 0.3787, 0.9032], ["O", 0.0588, 0.3124, 0.8669], ["O", 0.0656, 0.7385, 0.6916], ["Ga", 0.5151, 0.322, 0.6508], ["Zr", 0.4692, 0.2096, 0.711], ["Ga", 0.2394, 0.3117, 0.8069], ["O", 0.5306, 0.1977, 0.9077], ["Ga", 0.9265, 0.7512, 0.7583], ["O", 0.0024, 0.9581, 0.7048], ["O", 0.588, 0.7949, 0.7255], ["O", 0.6504, 0.8085, 0.9626], ["Ga", 0.9264, 0.1013, 0.6602], ["O", 0.6713, 0.3402, 0.6302], ["O", 0.2171, 0.0321, 0.8694], ["Ga", 0.2704, 0.0816, 0.7644], ["O", 0.1266, 0.1677, 0.9139], ["O", 0.4484, 0.8081, 0.6864], ["O", 0.5253, 0.7724, 0.8254], ["O", 0.0846, 0.227, 0.6834], ["O", 0.0077, 0.5049, 0.7864], ["O", 0.6437, 0.9571, 0.862], ["Ga", 0.0411, 0.2763, 0.9067], ["O", 0.2734, 0.0292, 0.8024], ["Ga", 0.1462, 0.9116, 0.7094], ["Ga", 0.4626, 0.7868, 0.8634], ["Zr", 0.1579, 0.6166, 0.9394], ["O", 0.8135, 0.8238, 0.7481], ["O", 0.2756, 0.4909, 0.6968], ["O", 0.796, 0.1584, 0.965], ["Zr", 0.1411, 0.7844, 0.8756], ["O", 0.6379, 0.3834, 0.7957], ["O", 0.9766, 0.5161, 0.6353], ["O", 0.0046, 0.4963, 0.9625], ["O", 0.5469, 0.0613, 0.8145], ["O", 0.43, 0.0457, 0.7616], ["Ga", 0.4653, 0.7922, 0.6476], ["O", 0.8485, 0.1937, 0.6394], ["O", 0.1565, 0.8344, 0.6354], ["Zr", 0.8116, 0.352, 0.6607], ["O", 0.6082, 0.2647, 0.6793], ["O", 0.2862, 0.9333, 0.9095], ["O", 0.4013, 0.314, 0.6821], ["Ga", 0.9092, 0.3035, 0.8013], ["O", 0.4562, 0.7049, 0.902], ["O", 0.7528, 0.8244, 0.9099], ["O", 0.24, 0.3356, 0.6326], ["O", 0.9728, 0.9656, 0.9603], ["O", 0.9722, 0.8113, 0.8917], ["O", 0.3257, 0.5733, 0.8587], ["Ga", 0.376, 0.9402, 0.7958], ["Ga", 0.049, 0.6721, 0.8119], ["Ga", 0.395, 0.6615, 0.7147], ["O", 0.9331, 0.3757, 0.6959], ["Ga", 0.656, 0.9718, 0.8201], ["Ga", 0.6274, 0.0963, 0.7601], ["O", 0.1156, 0.8793, 0.7501]]}, "structure_after_r2scan": {"lattice_angstrom": [[9.567, 5.524, 0.0], [-9.567, 5.524, 0.0], [0.0, 0.0, 47.093]], "sites_fractional": [["Ga", 0.0014, 0.5053, 0.5966], ["Ga", 0.1658, 0.835, 0.5952], ["Ga", 0.9983, 0.0039, 0.5989], ["Ga", 0.1759, 0.3375, 0.5973], ["Ga", 0.3295, 0.6629, 0.5953], ["Ga", 0.3337, 0.1679, 0.5954], ["Ga", 0.5013, 0.502, 0.5967], ["Ga", 0.6652, 0.834, 0.5954], ["Ga", 0.4992, 0.0, 0.5956], ["Ga", 0.6686, 0.3378, 0.5921], ["Ga", 0.837, 0.6714, 0.594], ["Ga", 0.8372, 0.1723, 0.5986], ["N", 0.1658, 0.6689, 0.582], ["N", 0.3338, 0.0005, 0.5821], ["N", 0.1661, 0.1658, 0.5829], ["N", 0.338, 0.5023, 0.5815], ["N", 0.4991, 0.8341, 0.5822], ["N", 0.4984, 0.3355, 0.5816], ["N", 0.6678, 0.6688, 0.5822], ["N", 0.8316, 0.0039, 0.5836], ["N", 0.6688, 0.1665, 0.583], ["N", 0.8368, 0.505, 0.5808], ["N", 0.0025, 0.8409, 0.5822], ["N", 0.005, 0.3375, 0.5843], ["Ga", 0.1664, 0.6668, 0.5408], ["Ga", 0.3333, 0.9999, 0.5407], ["Ga", 0.166, 0.1661, 0.5414], ["Ga", 0.334, 0.5, 0.5407], ["Ga", 0.4998, 0.8332, 0.5408], ["Ga", 0.4988, 0.3339, 0.5404], ["Ga", 0.6663, 0.6665, 0.5407], ["Ga", 0.8336, 0.0009, 0.5416], ["Ga", 0.6674, 0.1655, 0.541], ["Ga", 0.8348, 0.5015, 0.54], ["Ga", 0.0008, 0.8354, 0.5409], ["Ga", 0.0011, 0.3339, 0.5418], ["N", 0.0, 0.5, 0.5271], ["N", 0.1667, 0.8333, 0.5271], ["N", 0.0, 0.0, 0.5271], ["N", 0.1667, 0.3333, 0.5271], ["N", 0.3333, 0.6667, 0.5271], ["N", 0.3333, 0.1667, 0.5271], ["N", 0.5, 0.5, 0.5271], ["N", 0.6667, 0.8333, 0.5271], ["N", 0.5, 0.0, 0.5271], ["N", 0.6667, 0.3333, 0.5271], ["N", 0.8333, 0.6667, 0.5271], ["N", 0.8333, 0.1667, 0.5271], ["Ga", 0.0, 0.5, 0.4855], ["Ga", 0.1667, 0.8333, 0.4855], ["Ga", 0.0, 0.0, 0.4855], ["Ga", 0.1667, 0.3333, 0.4855], ["Ga", 0.3333, 0.6667, 0.4855], ["Ga", 0.3333, 0.1667, 0.4855], ["Ga", 0.5, 0.5, 0.4855], ["Ga", 0.6667, 0.8333, 0.4855], ["Ga", 0.5, 0.0, 0.4855], ["Ga", 0.6667, 0.3333, 0.4855], ["Ga", 0.8333, 0.6667, 0.4855], ["Ga", 0.8333, 0.1667, 0.4855], ["N", 0.1667, 0.6667, 0.4719], ["N", 0.3333, 1.0, 0.4719], ["N", 0.1667, 0.1667, 0.4719], ["N", 0.3333, 0.5, 0.4719], ["N", 0.5, 0.8333, 0.4719], ["N", 0.5, 0.3333, 0.4719], ["N", 0.6667, 0.6667, 0.4719], ["N", 0.8333, 1.0, 0.4719], ["N", 0.6667, 0.1667, 0.4719], ["N", 0.8333, 0.5, 0.4719], ["N", 0.0, 0.8333, 0.4719], ["N", 1.0, 0.3333, 0.4719], ["Ga", 0.1667, 0.6667, 0.4303], ["Ga", 0.3333, 1.0, 0.4303], ["Ga", 0.1667, 0.1667, 0.4303], ["Ga", 0.3333, 0.5, 0.4303], ["Ga", 0.5, 0.8333, 0.4303], ["Ga", 0.5, 0.3333, 0.4303], ["Ga", 0.6667, 0.6667, 0.4303], ["Ga", 0.8333, 1.0, 0.4303], ["Ga", 0.6667, 0.1667, 0.4303], ["Ga", 0.8333, 0.5, 0.4303], ["Ga", 0.0, 0.8333, 0.4303], ["Ga", 1.0, 0.3333, 0.4303], ["N", 0.0, 0.5, 0.4168], ["N", 0.1667, 0.8333, 0.4168], ["N", 0.0, 0.0, 0.4168], ["N", 0.1667, 0.3333, 0.4168], ["N", 0.3333, 0.6667, 0.4168], ["N", 0.3333, 0.1667, 0.4168], ["N", 0.5, 0.5, 0.4168], ["N", 0.6667, 0.8333, 0.4168], ["N", 0.5, 0.0, 0.4168], ["N", 0.6667, 0.3333, 0.4168], ["N", 0.8333, 0.6667, 0.4168], ["N", 0.8333, 0.1667, 0.4168], ["Ga", 0.0, 0.5, 0.3752], ["Ga", 0.1667, 0.8333, 0.3752], ["Ga", 0.0, 0.0, 0.3752], ["Ga", 0.1667, 0.3333, 0.3752], ["Ga", 0.3333, 0.6667, 0.3752], ["Ga", 0.3333, 0.1667, 0.3752], ["Ga", 0.5, 0.5, 0.3752], ["Ga", 0.6667, 0.8333, 0.3752], ["Ga", 0.5, 0.0, 0.3752], ["Ga", 0.6667, 0.3333, 0.3752], ["Ga", 0.8333, 0.6667, 0.3752], ["Ga", 0.8333, 0.1667, 0.3752], ["N", 0.1667, 0.6667, 0.3616], ["N", 0.3333, 1.0, 0.3616], ["N", 0.1667, 0.1667, 0.3616], ["N", 0.3333, 0.5, 0.3616], ["N", 0.5, 0.8333, 0.3616], ["N", 0.5, 0.3333, 0.3616], ["N", 0.6667, 0.6667, 0.3616], ["N", 0.8333, 1.0, 0.3616], ["N", 0.6667, 0.1667, 0.3616], ["N", 0.8333, 0.5, 0.3616], ["N", 0.0, 0.8333, 0.3616], ["N", 1.0, 0.3333, 0.3616], ["H", 0.3333, 1.0, 0.3399], ["H", 0.1667, 0.1667, 0.3399], ["H", 0.3333, 0.5, 0.3399], ["H", 0.5, 0.8333, 0.3399], ["H", 0.6667, 0.6667, 0.3399], ["H", 0.6667, 0.1667, 0.3399], ["H", 0.8333, 0.5, 0.3399], ["H", 0.0, 0.8333, 0.3399], ["H", 1.0, 0.3333, 0.3399], ["Ga", 0.9986, 0.4946, 0.0009], ["Ga", 0.1644, 0.8265, 0.0003], ["Ga", 0.9981, 0.9969, 0.9985], ["Ga", 0.1674, 0.331, 0.9989], ["Ga", 0.3388, 0.6696, 0.9995], ["Ga", 0.3298, 0.164, 0.9995], ["Ga", 0.4965, 0.4943, 0.998], ["Ga", 0.6638, 0.8313, 0.0019], ["Ga", 0.5006, 0.0044, 0.0006], ["Ga", 0.6672, 0.3313, 0.9994], ["Ga", 0.8314, 0.6645, 0.0001], ["Ga", 0.8325, 0.1643, 0.0021], ["N", 0.1687, 0.6626, 0.0136], ["N", 0.3298, 0.9977, 0.0133], ["N", 0.164, 0.1623, 0.0132], ["N", 0.3359, 0.5016, 0.0127], ["N", 0.4999, 0.8368, 0.0137], ["N", 0.4985, 0.3294, 0.0128], ["N", 0.6627, 0.6615, 0.0134], ["N", 0.8324, 0.9965, 0.0141], ["N", 0.6653, 0.1679, 0.0147], ["N", 0.8326, 0.4989, 0.0132], ["N", 0.9989, 0.8292, 0.013], ["N", 0.0017, 0.3305, 0.0139], ["Ga", 0.1673, 0.6662, 0.055], ["Ga", 0.3328, 0.0001, 0.0549], ["Ga", 0.166, 0.1659, 0.0547], ["Ga", 0.334, 0.5003, 0.0545], ["Ga", 0.4996, 0.8339, 0.0553], ["Ga", 0.4998, 0.3329, 0.0546], ["Ga", 0.6656, 0.6651, 0.0549], ["Ga", 0.8339, 0.9997, 0.0553], ["Ga", 0.6662, 0.1672, 0.0556], ["Ga", 0.833, 0.4999, 0.055], ["Ga", 0.9998, 0.833, 0.0547], ["Ga", 0.001, 0.3331, 0.0552], ["N", 0.0, 0.5, 0.0687], ["N", 0.1667, 0.8333, 0.0687], ["N", 0.0, 0.0, 0.0687], ["N", 0.1667, 0.3333, 0.0687], ["N", 0.3333, 0.6667, 0.0687], ["N", 0.3333, 0.1667, 0.0687], ["N", 0.5, 0.5, 0.0687], ["N", 0.6667, 0.8333, 0.0687], ["N", 0.5, 0.0, 0.0687], ["N", 0.6667, 0.3333, 0.0687], ["N", 0.8333, 0.6667, 0.0687], ["N", 0.8333, 0.1667, 0.0687], ["Ga", 0.0, 0.5, 0.1103], ["Ga", 0.1667, 0.8333, 0.1103], ["Ga", 0.0, 0.0, 0.1103], ["Ga", 0.1667, 0.3333, 0.1103], ["Ga", 0.3333, 0.6667, 0.1103], ["Ga", 0.3333, 0.1667, 0.1103], ["Ga", 0.5, 0.5, 0.1103], ["Ga", 0.6667, 0.8333, 0.1103], ["Ga", 0.5, 0.0, 0.1103], ["Ga", 0.6667, 0.3333, 0.1103], ["Ga", 0.8333, 0.6667, 0.1103], ["Ga", 0.8333, 0.1667, 0.1103], ["N", 0.1667, 0.6667, 0.1239], ["N", 0.3333, 1.0, 0.1239], ["N", 0.1667, 0.1667, 0.1239], ["N", 0.3333, 0.5, 0.1239], ["N", 0.5, 0.8333, 0.1239], ["N", 0.5, 0.3333, 0.1239], ["N", 0.6667, 0.6667, 0.1239], ["N", 0.8333, 1.0, 0.1239], ["N", 0.6667, 0.1667, 0.1239], ["N", 0.8333, 0.5, 0.1239], ["N", 0.0, 0.8333, 0.1239], ["N", 1.0, 0.3333, 0.1239], ["Ga", 0.1667, 0.6667, 0.1655], ["Ga", 0.3333, 1.0, 0.1655], ["Ga", 0.1667, 0.1667, 0.1655], ["Ga", 0.3333, 0.5, 0.1655], ["Ga", 0.5, 0.8333, 0.1655], ["Ga", 0.5, 0.3333, 0.1655], ["Ga", 0.6667, 0.6667, 0.1655], ["Ga", 0.8333, 1.0, 0.1655], ["Ga", 0.6667, 0.1667, 0.1655], ["Ga", 0.8333, 0.5, 0.1655], ["Ga", 0.0, 0.8333, 0.1655], ["Ga", 1.0, 0.3333, 0.1655], ["N", 0.0, 0.5, 0.179], ["N", 0.1667, 0.8333, 0.179], ["N", 0.0, 0.0, 0.179], ["N", 0.1667, 0.3333, 0.179], ["N", 0.3333, 0.6667, 0.179], ["N", 0.3333, 0.1667, 0.179], ["N", 0.5, 0.5, 0.179], ["N", 0.6667, 0.8333, 0.179], ["N", 0.5, 0.0, 0.179], ["N", 0.6667, 0.3333, 0.179], ["N", 0.8333, 0.6667, 0.179], ["N", 0.8333, 0.1667, 0.179], ["Ga", 0.0, 0.5, 0.2206], ["Ga", 0.1667, 0.8333, 0.2206], ["Ga", 0.0, 0.0, 0.2206], ["Ga", 0.1667, 0.3333, 0.2206], ["Ga", 0.3333, 0.6667, 0.2206], ["Ga", 0.3333, 0.1667, 0.2206], ["Ga", 0.5, 0.5, 0.2206], ["Ga", 0.6667, 0.8333, 0.2206], ["Ga", 0.5, 0.0, 0.2206], ["Ga", 0.6667, 0.3333, 0.2206], ["Ga", 0.8333, 0.6667, 0.2206], ["Ga", 0.8333, 0.1667, 0.2206], ["N", 0.1667, 0.6667, 0.2342], ["N", 0.3333, 1.0, 0.2342], ["N", 0.1667, 0.1667, 0.2342], ["N", 0.3333, 0.5, 0.2342], ["N", 0.5, 0.8333, 0.2342], ["N", 0.5, 0.3333, 0.2342], ["N", 0.6667, 0.6667, 0.2342], ["N", 0.8333, 1.0, 0.2342], ["N", 0.6667, 0.1667, 0.2342], ["N", 0.8333, 0.5, 0.2342], ["N", 0.0, 0.8333, 0.2342], ["N", 1.0, 0.3333, 0.2342], ["H", 0.3333, 1.0, 0.2559], ["H", 0.1667, 0.1667, 0.2559], ["H", 0.3333, 0.5, 0.2559], ["H", 0.5, 0.8333, 0.2559], ["H", 0.6667, 0.6667, 0.2559], ["H", 0.6667, 0.1667, 0.2559], ["H", 0.8333, 0.5, 0.2559], ["H", 0.0, 0.8333, 0.2559], ["H", 1.0, 0.3333, 0.2559], ["O", 0.8534, 0.1225, 0.8164], ["O", 0.7862, 0.2774, 0.7709], ["O", 0.0985, 0.6201, 0.8459], ["O", 0.4919, 0.4584, 0.9585], ["Ga", 0.8161, 0.8297, 0.9468], ["Ga", 0.3509, 0.5226, 0.8948], ["Ga", 0.9822, 0.1631, 0.8444], ["O", 0.7077, 0.7014, 0.6881], ["Ga", 0.7616, 0.9999, 0.8935], ["Ga", 0.3255, 0.9883, 0.6509], ["Ga", 0.5575, 0.6274, 0.8231], ["O", 0.1136, 0.3793, 0.8126], ["Ga", 0.1007, 0.1534, 0.7183], ["Ga", 0.5067, 0.4185, 0.7773], ["Ga", 0.9567, 0.5679, 0.7096], ["O", 0.3589, 0.6973, 0.9588], ["O", 0.514, 0.2469, 0.8558], ["Ga", 0.6411, 0.7924, 0.7629], ["O", 0.3633, 0.8899, 0.861], ["O", 0.9798, 0.0151, 0.6371], ["Ga", 0.6339, 0.271, 0.8252], ["O", 0.5455, 0.5049, 0.6361], ["O", 0.4723, 0.9653, 0.6357], ["Ga", 0.5447, 0.3591, 0.8882], ["Ga", 0.9929, 0.6889, 0.6539], ["Ga", 0.3216, 0.9889, 0.9463], ["Zr", 0.6849, 0.1714, 0.9365], ["O", 0.1251, 0.1512, 0.8261], ["O", 0.189, 0.3335, 0.9611], ["O", 0.2378, 0.7633, 0.7931], ["Ga", 0.6178, 0.9623, 0.7034], ["O", 0.9265, 0.0282, 0.8722], ["O", 0.6609, 0.6379, 0.8551], ["Ga", 0.7763, 0.7053, 0.8853], ["O", 0.8022, 0.6601, 0.9598], ["O", 0.3239, 0.014, 0.6894], ["Ga", 0.2984, 0.2913, 0.9398], ["O", 0.9006, 0.668, 0.7927], ["O", 0.8611, 0.5805, 0.7412], ["O", 0.8534, 0.1895, 0.9084], ["Ga", 0.69, 0.6777, 0.6508], ["Ga", 0.2736, 0.3713, 0.6695], ["O", 0.0778, 0.2733, 0.7404], ["O", 0.0885, 0.6447, 0.9034], ["Ga", 0.1648, 0.0126, 0.8322], ["Ga", 0.1902, 0.6227, 0.765], ["O", 0.6438, 0.9533, 0.7781], ["Ga", 0.4136, 0.0648, 0.8808], ["O", 0.8517, 0.703, 0.6331], ["O", 0.4965, 0.029, 0.9612], ["O", 0.3116, 0.268, 0.7764], ["O", 0.6354, 0.8046, 0.6352], ["O", 0.6808, 0.3438, 0.959], ["Ga", 0.5212, 0.8052, 0.9368], ["O", 0.6113, 0.1034, 0.7213], ["O", 0.6, 0.6321, 0.7831], ["O", 0.2575, 0.1327, 0.7272], ["O", 0.8202, 0.3471, 0.8301], ["O", 0.3602, 0.6525, 0.7531], ["Ga", 0.0949, 0.4031, 0.714], ["Ga", 0.1475, 0.4865, 0.8466], ["Ga", 0.0649, 0.0143, 0.8926], ["O", 0.7934, 0.0073, 0.6896], ["Ga", 0.6636, 0.4914, 0.9445], ["O", 0.1102, 0.5714, 0.7297], ["O", 0.3754, 0.1603, 0.6338], ["O", 0.3233, 0.6509, 0.6337], ["O", 0.3162, 0.1475, 0.9588], ["O", 0.6934, 0.5216, 0.9049], ["O", 0.0664, 0.8242, 0.8365], ["O", 0.8457, 0.5432, 0.6772], ["O", 0.5372, 0.355, 0.7422], ["Ga", 0.8126, 0.8584, 0.7073], ["O", 0.1863, 0.4671, 0.915], ["O", 0.1872, 0.8171, 0.9612], ["Ga", 0.8176, 0.4743, 0.7751], ["O", 0.4235, 0.4436, 0.8163], ["O", 0.613, 0.9754, 0.9188], ["O", 0.3979, 0.3852, 0.9032], ["O", 0.0631, 0.3208, 0.8672], ["O", 0.0703, 0.7491, 0.6918], ["Ga", 0.5185, 0.3293, 0.6508], ["Zr", 0.4743, 0.2205, 0.711], ["Ga", 0.2426, 0.3182, 0.8066], ["O", 0.5346, 0.2031, 0.9078], ["Ga", 0.9325, 0.7608, 0.7584], ["O", 0.0098, 0.9703, 0.7046], ["O", 0.5947, 0.8073, 0.726], ["O", 0.6524, 0.8132, 0.9625], ["Ga", 0.9329, 0.1126, 0.6603], ["O", 0.675, 0.3464, 0.6304], ["O", 0.2222, 0.038, 0.8702], ["Ga", 0.2755, 0.0863, 0.7647], ["O", 0.1317, 0.1741, 0.9138], ["O", 0.4549, 0.8179, 0.6866], ["O", 0.531, 0.7822, 0.8253], ["O", 0.0895, 0.2381, 0.6839], ["O", 0.0126, 0.5139, 0.7866], ["O", 0.6489, 0.965, 0.8621], ["Ga", 0.0468, 0.284, 0.9071], ["O", 0.2769, 0.0346, 0.803], ["Ga", 0.1524, 0.9223, 0.7094], ["Ga", 0.4679, 0.7945, 0.8632], ["Zr", 0.1611, 0.6237, 0.9394], ["O", 0.8221, 0.836, 0.748], ["O", 0.2828, 0.5025, 0.697], ["O", 0.8009, 0.1628, 0.9647], ["Zr", 0.1455, 0.7899, 0.8754], ["O", 0.6434, 0.3931, 0.796], ["O", 0.9796, 0.5234, 0.6352], ["O", 0.0084, 0.5011, 0.9621], ["O", 0.5528, 0.0713, 0.815], ["O", 0.4346, 0.0513, 0.7625], ["Ga", 0.47, 0.8004, 0.6478], ["O", 0.8522, 0.2023, 0.6395], ["O", 0.1606, 0.8417, 0.6355], ["Zr", 0.8167, 0.361, 0.6606], ["O", 0.6141, 0.2764, 0.6798], ["O", 0.2955, 0.9355, 0.9095], ["O", 0.4041, 0.3225, 0.6821], ["Ga", 0.9136, 0.3127, 0.8015], ["O", 0.4595, 0.7131, 0.9019], ["O", 0.7574, 0.8307, 0.9097], ["O", 0.2368, 0.3417, 0.633], ["O", 0.9743, 0.9693, 0.9603], ["O", 0.9763, 0.8169, 0.8916], ["O", 0.3321, 0.5801, 0.8586], ["Ga", 0.3813, 0.9478, 0.7967], ["Ga", 0.0554, 0.6816, 0.8119], ["Ga", 0.4018, 0.6725, 0.715], ["O", 0.9384, 0.3852, 0.6961], ["Ga", 0.662, 0.9824, 0.8204], ["Ga", 0.6319, 0.1061, 0.7603], ["O", 0.1214, 0.8884, 0.7502]]}, "definitions": "The barrier for holes is the channel's valence edge less the insulator's, and that for electrons is the insulator's conduction edge less the channel's. By our own rule, the glass's valence edge passes over one filled level for every 20 anions, which in oxides usually puts it 0.2 to 0.7 eV under the highest, and with nitrogen can put it further. Its conduction edge passes over up to as many empty levels that are spread over fewer than ten atoms.", "run_times": ["r²SCAN and HSE06 on the channel's crystal (4 atoms): 11 s on 16 vCPUs (Intel Xeon).", "melt, quench and vibrations of the glass with PET-MAD, 6 runs (120 atoms): 2,066 to 2,532 s each on 4 vCPUs (AMD EPYC).", "r²SCAN relaxation of the glass in the DFT code, 6 runs (120 atoms): 149 to 357 s each on 16 vCPUs (AMD EPYC, Intel Xeon).", "levels of the glass in the DFT code, once with HSE06 and twice with dielectric-dependent PBE0, 6 runs (120 atoms): 392 to 522 s each on 16 vCPUs (AMD EPYC).", "melt and quench of the insulator on the channel with PET-MAD, 10 runs (302 atoms): 672 to 1,712 s each on 16 vCPUs (AMD EPYC, Intel Xeon).", "r²SCAN relaxation of the stack in the DFT code, 10 runs (392 atoms): 501 to 962 s each on 16 vCPUs (Intel Xeon)."]}